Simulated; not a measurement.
{"formula": "Sr2PtAu3Ge4", "space_group": "P-4m2", "property": "Bader charges", "method": {"name": "r²SCAN, with Bader's analysis of the density", "program": "our DFT code", "known_error": "In our tests on over 100 crystals, our DFT code's and VASP's mean charges of an element differed by 0.01 e in the median, and by about 0.3 e at most, in perchlorates, where our DFT code's match a calculation with all the electrons."}, "notes": ["Sites are numbered by element in the order of the structure's list, and are given only where an element's atoms differ by 0.05 e or more.", "A Bader charge is not an oxidation state: in a salt it's usually smaller, and in an alloy it also counts how the atoms share the space.", "Our own script averages the atoms' charges, and gives any maximum of the density on a bond between two like atoms of a non-metal or metalloid to those atoms.", "Electrons between the atoms, as in an electride, count as an atom's unless the density has a maximum there.", "The values leave out spin–orbit coupling."], "structure": {"cell": {"a": 4.5, "c": 10.427}, "sites": [["Sr", "2g", 0, 0.5, 0.247], ["Pt", "1a", 0, 0, 0], ["Au", "1b", 0.5, 0.5, 0], ["Au", "2g", 0, 0.5, 0.6329], ["Ge", "1c", 0.5, 0.5, 0.5], ["Ge", "1d", 0, 0, 0.5], ["Ge", "2g", 0, 0.5, 0.8789]], "relaxed_in": "r²SCAN", "starting_structure": "a calculated one from the Alexandria database"}, "values": {"mean_charges_e": {"Sr": 1.45, "Pt": -0.91, "Au": -0.88, "Ge": 0.16}, "charges_of_unlike_sites_e": {"Au1": -0.71, "Au2": -0.97, "Ge1": 0.12, "Ge2": 0.11, "Ge3": 0.21}, "mean_basin_volumes_Å3": {"Sr": 18.6, "Pt": 24.4, "Au": 25.2, "Ge": 18.5}}, "ground_state": {"method": "r²SCAN", "program": "our DFT code", "energy_above_hull_meV_per_atom": 36, "magnetic_order": "none"}, "run_times": {"this_property": ["Our DFT code, r²SCAN single point with Bader charges (10 atoms, 432 k-points): 41 s on 4 vCPUs (AMD EPYC)."]}}